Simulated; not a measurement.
{"formula": "YPd4In6", "space_group": "I-42m", "property": "optical response and colour of a metal", "method": {"name": "r²SCAN", "program": "dft", "known_error": "In our tests on 21 metals, its reflectance near 633 nm missed the measured one by 4 percentage points in the median, but by 19 to 28 in copper, TiN and AuAl₂, and in an earlier test by 38 in VN."}, "notes": ["The spectrum is that of independent particles, without local fields or spin–orbit coupling. The free electrons' damping isn't calculated, but taken as 0.1 eV. The transitions between bands are smeared by 0.1 eV, and their lifetimes, which would smooth peaks and dips, are left out.", "A reflectance is a flat surface's at normal incidence, and the colour is that of its mirror reflection in daylight. They and ε are means over polarisations. The film is free-standing and has that mean ε, and the sunlight is AM1.5G. The sphere is far smaller than the wavelength, and a value for a range is a mean over photon energy.", "The lowest plasmon is taken as the first energy at which ε₁ rises through zero with an ε₂ under 2, or under 5 if that zero is sharp. The strongest peak of energy loss can lie far higher. Over 8 eV ε₁ often grazes zero, so the plasmon can be many eV wide, and another zero could have counted. Its energy hasn't been tested against measurement."], "structure": {"cell": {"a": 6.967, "c": 9.902}, "sites": [["Y", "2a", 0, 0, 0], ["Pd", "8i", 0.1812, 0.1812, 0.4279], ["In", "4c", 0, 0.5, 0], ["In", "8i", 0.169, 0.169, 0.7072]], "relaxed_in": "r²SCAN", "starting_structure": "a guess, made by putting other elements into a known structure and scaling its cell"}, "values": {"unscreened_plasma_energy_of_free_electrons_eV": 3.3, "least_unscreened_plasma_energy_over_polarisations_eV": 3.0, "polarisation_of_plasmon_and_onset": "across c", "lowest_plasmon_eV": 11.42, "interband_onset_eV": null, "reflectance_percent": {"450 nm": 58, "550 nm": 59, "633 nm": 57, "650 nm": 57}, "permittivity_at_633_nm": {"ε1": 2.0, "ε2": 26}, "interband_ε2": {"0.5 eV": 37, "0.75 eV": 36, "1 eV": 41, "1.25 eV": 28, "1.5 eV": 18, "2 eV": 25, "3 eV": 13, "5 eV": 5.9}, "colour_CIELAB": {"L*": 81, "a*": -2, "b*": 0, "C*": 2}, "sunlight_absorbed_by_an_opaque_piece_percent": 42, "daylight_through_a_10_nm_film_percent": 18, "width_of_hyperbolic_range_eV": 0.0, "absorption_of_a_small_sphere_in_water_um2_per_um3": {"400 to 700 nm": 14, "700 to 1350 nm": 5.0}, "mean_interband_ε2_from_800_to_2500_nm": 32}, "ground_state": {"method": "r²SCAN", "program": "dft", "energy_above_hull_meV_per_atom": 53, "magnetic_order": "none"}, "notes_on_the_results": {"notes": ["The free electrons' plasma energy is 3.30 eV (3.4 across c and 3.0 along c). The plasmon is given for light polarised across c, where the crystal conducts best. That polarisation's ε₁ first rises through zero at 0.59 eV, but with an ε₂ of 36 that is too damped to count as a plasmon. The lowest zero that is sharp, or has little loss, is the plasmon at 11.42 eV.", "Up to 8 eV, the mean ε₂ of the transitions between bands has local peaks of 45 at 1.0 eV and 26 at 1.9 eV. For light polarised across c, the ε₂ of the transitions between bands is already over 1 at 0.3 eV, the lowest energy that is looked at, so no onset is given. A clear window, in which it stays under 1 just above the plasmon, is looked for only where the plasmon lies under 5 eV.", "At 633 nm, by axis, ε is −2.3 + 25i across c and 10 + 26i along c. Depending on the polarisation, it reflects 59% across c and 54% along c, a contrast of 5 points.", "Between 0.5 and 5 eV, a small sphere of it in water absorbs with its most prominent peak at 1.42 eV, where its cross-section for each volume is 7.5 μm² per μm³ and ε is 5.2 + 14i for the polarisation that absorbs most. By 5 eV that cross-section has risen further, to 87. The sphere's plasmon needs ε₁ near −3.5 and a small ε₂.", "From 1.85 eV to 2.30 eV, ε₁ is negative for one polarisation and positive for another, and that is the widest of several such stretches. But to count as hyperbolic it has to be larger in size than ε₂ in both, and no such range is 0.05 eV wide. Within that stretch it comes nearest at 2.21 eV, where ε is −3.5 + 22i across c and 4.9 + 29i along c."]}, "run_times": {"this_property": ["r²SCAN single point with independent-particle optics (11 atoms, 245 k-points, 177 bands, k·p interpolation between the k-points): 2.3 min on 4 vCPUs (AMD EPYC)."]}}